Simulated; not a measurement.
{"formula": "Ge2ON2", "space_group": "Cmc2_1", "property": "point defect", "of": {"defect": "interstitial N"}, "method": {"name": "r²SCAN supercell at one k-point, searched from several starting structures in PBEsol, corrected for its size, and set against HSE06's band edges", "program": "VASP 6.6.1, with our DFT code for the band edges and the permittivity, and pydefect 0.10.1 for the correction", "known_error": "This sort of defect wasn't checked systematically, but donors' levels deeper than 0.1 eV were 0.4 eV from measured ones on average, and anion vacancies' 0.6 eV; formation energies were 0.5 eV off for Schottky and Frenkel pairs, nearly all in halides, and a like calculation of neutral oxygen vacancies was 0.8 eV off."}, "notes": ["Charges from +3 to −3 were calculated, in a supercell of 60 atoms whose images lie 9.8 Å apart. There, at one mean-value k-point, away from Γ, VASP relaxed 32 defect structures with PBEsol, and then, with r²SCAN, the best at each charge that the defect held. A relaxation stops, often at its first step in the second functional, once it is predicted to gain under 4 meV more in the first or 8 meV in the second, and that gain is counted. One that runs out of steps may have up to 50 meV left. The size correction (after Kumagai and Oba) uses a static permittivity of 6.6 to 7.6 by axis.", "By these energies the crystal can't form from N₂ and O₂ at 1000 K and 1 bar (−1.03 eV for N and −1.10 eV for O), so, of the growths that its competing phases allow, the one that needs the least of those gases is taken, whether or not it is the best. These energies put the crystal 4 meV per atom above its competing phases of other formulas, which is within the functional's error, so it is taken as level with them, which narrows the chemical potentials' range or fixes them. From its element at 0 K, whatever else that would form, it costs 0.29 eV less.", "The remaining notes are on the crystal's structure and ground state.", "The gap in r²SCAN is typically 20 to 30% too narrow, by our tests."], "caution": "Some of these results are doubtful; see the notes after them.", "values": {"host_band_gap_eV": 4.43, "stable_charges": [3, 1, 0, -1, -3], "further_charges_may_be_stable": true, "transition_levels": [{"charges": "+3/+1", "above_valence_band_eV": 0.96, "below_conduction_band_eV": 3.47}, {"charges": "+1/0", "above_valence_band_eV": 1.17, "below_conduction_band_eV": 3.26}, {"charges": "0/-1", "above_valence_band_eV": 3.77, "below_conduction_band_eV": 0.66}, {"charges": "-1/-3", "above_valence_band_eV": 3.98, "below_conduction_band_eV": 0.45}], "formation_energy_with_fermi_level_at_valence_band_top_eV": {"+3": 0.48, "+2": 1.46, "+1": 2.41, "0": 3.58, "-1": 7.35, "-2": 11.38, "-3": 15.32}, "formation_energy_with_fermi_level_in_mid_gap_eV": 3.58, "growth_for_these_energies": {"chemical_potentials_from_elements_at_0_K_eV": {"N": -0.29}, "in_equilibrium_with": ["elemental Ge", "solid Ge₃N₄ from the Materials Project"]}, "unpaired_electrons": {"+3": 0, "+1": 0, "0": 1, "-1": 0, "-3": 0}, "capture_of_a_carrier": {"charge_before": 1, "captures": "electron", "zero_phonon_line_eV": 3.26, "relaxation_energy_eV": 1.63, "mean_phonon_energy_meV": null, "huang_rhys_factor": null, "classical_barrier_to_nonradiative_capture_eV": null, "emission_peak_if_radiative_eV": 1.63, "emission_width_at_300_K_eV": 0.88}}, "structure": {"cell": {"a": 9.33, "b": 5.775, "c": 5.124}, "sites": [["Ge", "8b", 0.1751, 0.1542, 0], ["O", "4a", 0, 0.2404, 0.0817], ["N", "8b", 0.2083, 0.1283, 0.6508]], "relaxed_in": "r²SCAN", "starting_structure": "a measured one from the Crystallography Open Database"}, "ground_state": {"method": "r²SCAN", "program": "our DFT code", "energy_above_hull_meV_per_atom": 4, "magnetic_order": "none"}, "notes_on_the_results": {"notes": ["Aligned by the mean electrostatic potential, HSE06's valence-band top lies 0.64 eV below r²SCAN's, and its conduction-band bottom 0.34 eV above r²SCAN's, whose gap is 3.45 eV with the supercell's settings. Unless it is said below, a deep level stays put while those edges move, so its depth changes by that edge's shift.", "The level (+3/+1) takes more than one electron at once, but there the charge +2 lies 0.02 eV higher, so near that a negative U isn't shown. The level (−1/−3) takes more than one electron at once, but there the charge −2 lies 0.05 eV higher, so near that a negative U isn't shown.", "At a charge of −3, it has 3 Ge at 1.93 to 2.05 Å, and one O atom has moved 1.2 Å away from it. At a charge of −1, it has 1 O at 1.31 Å, and one O atom has moved 1.6 Å off its site. At a charge of 0, with one unpaired electron and 95% of the atoms' spin on one O and one N, it has 1 O at 1.29 Å, and one O atom has moved 1.4 Å away from it. At a charge of +1, it has 1 N at 1.25 Å. At a charge of +3, it has 1 N at 1.12 Å, and 2 Ge atoms have moved 1.0 to 1.1 Å away from it.", "At a charge of +1 the defect can capture an electron from the conduction-band bottom, which frees 3.26 eV. The atoms then rearrange, by 17.0 amu^½ Å in mass-weighted distance, and give 1.63 eV to phonons, so the emission peaks at 1.63 eV. Of that relaxation, 0.24 eV is the correction for the cell's size, mostly for the ions' polarisation beyond it. The motion and its forces are only those within the cell. An atom moves by 1.5 Å or more, so that distance is too long if a like site lies nearer. By the forces that set off that motion, the phonons' mean energy is 77 meV, and so the Huang–Rhys factor is 21. That makes the band 0.83 eV wide at half its height in the cold, and 0.88 eV at 300 K. The two states' parabolas cross 0.41 eV up, which is the classical barrier to capture without light. Any error in HSE06's gap passes into these energies. One pair of parabolas doesn't describe so long a move, so the phonons' energy, the Huang–Rhys factor and the barrier can't be trusted. In our tests in GaN, this method's emission peaks were 0.15 to 0.9 eV too low.", "The search stops at a charge of +3, though the defect has more electrons to lose. So a level may be missing, and the formation energy too high where the Fermi level is low.", "The size correction reaches 2.2 eV, so the energy at a charge of +3 and −3 is less sure. Each charge's spin was chosen at a k-point that splits degenerate levels, and in PBEsol unless another came close there, so a higher one may be the true one. Only its likeliest places were calculated, so a lower one may have been missed. Only the nearest neighbours are listed, so longer bonds may be left out. HSE06 often makes so wide a gap too narrow, by a few tenths of an eV or, in the widest, by over 2 eV, so levels may lie further from one edge or both than is given, and one just inside the true gap may be missed. The edges' error also passes into the formation energies of charged states, and of those with a shallow or localised carrier.", "The remaining notes are on the crystal's structure and ground state.", "Only estimates put some other structures of this formula higher, so one may still be lower. They rest partly on a stored DFT result in VASP's r²SCAN, shifted by a fit to the scale of our DFT code's r²SCAN, and partly on structures that a learned potential relaxed, and DFT didn't."]}, "run_times": {"this_property": ["Our DFT code, r²SCAN single point (10 atoms, 72 k-points): 11 s on 4 vCPUs (AMD EPYC).", "Our DFT code, HSE06 single point with band energies (10 atoms, 48 k-points, bands at 2 k-points): 41 s on 16 vCPUs (AMD EPYC).", "Our DFT code, r²SCAN single point with band energies (10 atoms, 180 k-points, bands at 4 k-points): 15 s on 4 vCPUs (AMD EPYC).", "Our DFT code, r²SCAN DFPT Γ-point phonons, permittivity and Born charges with their ground state (10 atoms, 72 k-points, further k-points of its own for the field's response): 11 s on 16 vCPUs (AMD EPYC).", "pydefect, finite-size charge corrections, 37 runs: 2 to 4 s each on 4 vCPUs, summing to 84 s.", "Its runs, timed or not, include those on the perfect crystal, and any on an element, but not those behind its hull of competing phases."]}}